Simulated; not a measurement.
{"material": "P4/mmm TaRu(101) on Pm-3m YAg(110)", "family": "joints between two conductors", "design": {"substrate": "YAg", "film": "TaRu", "fit": 1}, "method": "One abrupt interface between two stoichiometric slabs in vacuum, at 0 K, with the film strained to the substrate. Indices are on the axes of each space group's standard setting. Each crystal was relaxed beforehand in r²SCAN+rVV10 in VASP. The learned potential PET-MAD ranked its faces and endings, and with D3 chose the arrangement, and but for magnetic metals and some other magnets set the film's thinning and inner displacements and each slab's far face, which DFT holds as they are. r²SCAN+rVV10 in our DFT code (PAW, 480 eV, dipole correction) relaxed up to 6 Å on each side of the interface, and the same atoms of each slab alone, for up to three pairs of endings. The values are those of the pair with the highest work of separation less the cost of its two cuts, which is the potential's less what the bare slabs gain in DFT.", "check_against_measurements": {"summary": "The works were compared with published values for 30 pairs. The 6 pairs of solid elements, whose values rest on estimated surface energies, were 0.27 J/m² off (root mean square), but the 24 of a metal on a carbide, nitride or boride, mostly measured as liquid drops and then raised by 28% (the median by which the solid metals' calculated surface energies exceed their liquids' measured surface tensions), were 1.3 J/m² too high on average, and their differences hardly beat predicting none (1.15 against 1.26 J/m²). The work functions of 41 faces, nearly all of elements, were 0.31 eV off, and 0.11 eV too low on average. Works between other compounds, and the distance, are unchecked. About a fifth of the library was added after this comparison: most of its magnets, ordered alloys and semimetals, every crystal of over 24 atoms, and those with Pr, Nd or a noble gas.", "properties": {"work of separation": {"bar": "missed, with an error in a change of 1.18 J/m², against a bar of 0.45 and 1.44 for predicting no change", "least_change_taken_as_resolved": "1.45 J/m²"}, "contact potential": {"bar": "missed, with an error in a change of 0.41 eV, against a bar of 0.30 and 0.82 for predicting no change", "least_change_taken_as_resolved": "0.45 eV"}}}, "warnings": ["Nothing tests how far the two crystals would react in time, or whether this interface could be grown. Other faces, endings or oxygen contents can give very different values."], "substrate": {"formula": "YAg", "space_group": "Pm-3m", "lattice_lengths_A": [3.61, 3.61, 3.61], "face": "(110)", "cells_in_the_ending": 1, "outer_planes_before_relaxing": "YAg, YAg at 2.6 Å", "on_the_relaxed_bare_face": "each element's outermost atom lies at a depth of 0.0 Å for Y and 0.3 Å for Ag", "bare_work_function_eV": 3.4}, "film": {"formula": "TaRu", "space_group": "P4/mmm", "lattice_lengths_A": [3.042, 3.042, 3.378], "face": "(101)", "cells_in_the_ending": 1, "outer_planes_before_relaxing": "TaRu, TaRu at 2.3 Å", "on_the_relaxed_bare_face": "each element's outermost atom lies at a depth of 0.0 Å for Ta and 0.3 Å for Ru", "note": "The lattice lengths are the unstrained crystal's, and the bare levels the strained film's.", "bare_work_function_eV": 4.63}, "fit": "4 cells of TaRu(101) on 3 of YAg(110), with [010] along [1-11], in 55.3 Å² and 78 atoms; the film is strained by +2.8% and −2.7% in the plane and −0.1% along its normal", "values": {"work_of_separation_J_per_m2": 3.12, "shortest_distance_across_A": 2.88, "contact_potential_eV": 1.23}, "standard_errors": {}, "definitions": {"work_of_separation_J_per_m2": "The energy to part the interface into two relaxed slabs, with the film still strained.", "shortest_distance_across_A": "The shortest distance between an atom of the substrate and one of the film.", "contact_potential_eV": "The film's work function less the substrate's, on the bare faces that join."}, "search": ["the learned potential PET-MAD, with D3's dispersion, relaxed 32 placings, and has a work of separation of 3.38 J/m² for this one", "YAg ends, before relaxing and in one cell of its face, in YAg, YAg at 2.6 Å", "TaRu ends, before relaxing and in one cell of its face, in TaRu, TaRu at 2.3 Å"], "other_endings": [], "bonding": "shortest distance across 2.88 Å (Ta–Ag, the film's atom first); contacts within 1.17 times their covalent radii and 0.7 Å of both atoms' shortest: Ta–Ag 10.9 per nm² at 2.88–3.09 Å, Ru–Ag 7.2 per nm² at 2.94–3.10 Å, Ru–Y 7.2 per nm² at 3.02–3.04 Å, Ta–Y 10.9 per nm² at 3.13–3.28 Å", "structure": {"cell_A": [[3.61, 5.105, 0.0], [-7.22, 5.105, 0.0], [0.0, 0.0, 38.4]], "symbols": "Y Ag Y Ag Y Ag Y Ag Y Ag Y Ag Y Ag Y Ag Y Ag Y Ag Y Ag Y Ag Y Ag Y Ag Y Ag Ta Ru Ta Ru Ta Ru Ta Ru Ta Ru Ta Ru Ta Ru Ta Ru Ta Ru Ta Ru Ta Ru Ta Ru Ta Ru Ta Ru Ta Ru Ta Ru Ta Ru Ta Ru Ta Ru Ta Ru Ta Ru Ta Ru Ta Ru Ta Ru", "substrate_atoms": 30, "positions_from_the_learned_potential_A": [[-3.61, 5.1, 7.19], [-1.81, 7.65, 7.41], [-3.61, 7.65, 9.77], [-1.8, 5.1, 9.67], [-3.61, 5.11, 12.31], [-1.8, 7.66, 12.31], [-3.58, 7.7, 14.9], [-1.88, 5.12, 14.8], [-3.61, 5.11, 17.53], [-1.79, 7.65, 17.63], [-3.61, 10.21, 7.19], [-5.42, 7.65, 7.41], [-0.0, 2.55, 9.77], [-5.41, 5.1, 9.67], [0.0, 0.0, 12.31], [1.8, 2.55, 12.31], [0.0, 2.55, 14.75], [-5.34, 5.11, 14.8], [0.07, 0.35, 17.31], [-5.1, 7.86, 17.47], [0.0, 5.1, 7.19], [-1.81, 2.55, 7.41], [-0.0, 7.65, 9.77], [1.81, 5.1, 9.67], [-0.0, 5.11, 12.31], [-1.8, 2.55, 12.31], [-0.03, 7.62, 14.91], [1.8, 5.11, 14.91], [-0.07, 4.75, 17.31], [-2.13, 2.34, 17.48], [-3.54, 5.05, 31.21], [-4.44, 7.59, 30.98], [-5.35, 6.32, 28.94], [-2.64, 6.31, 28.92], [-3.58, 5.07, 26.66], [-4.48, 7.62, 26.66], [-5.42, 6.36, 24.44], [-2.7, 6.36, 24.44], [-3.61, 5.09, 22.2], [-4.5, 7.64, 22.21], [-5.45, 6.37, 19.92], [-2.69, 6.33, 20.1], [0.07, 2.5, 31.21], [-0.83, 5.04, 30.98], [-1.74, 3.77, 28.94], [0.97, 3.76, 28.92], [0.03, 2.51, 26.66], [-0.87, 5.07, 26.66], [-1.79, 3.8, 24.44], [0.92, 3.8, 24.43], [-0.0, 2.54, 22.16], [-0.89, 5.09, 22.22], [-1.77, 3.81, 19.91], [0.9, 3.83, 20.06], [-1.74, 7.6, 31.21], [-6.25, 5.04, 30.98], [-3.55, 8.87, 28.94], [-4.44, 3.76, 28.92], [-1.78, 7.62, 26.66], [-6.29, 5.07, 26.66], [-3.61, 8.91, 24.44], [-4.51, 3.8, 24.44], [-1.81, 7.64, 22.19], [-6.33, 5.09, 22.22], [-3.61, 8.83, 19.86], [-4.53, 3.85, 20.1], [1.87, 5.05, 31.21], [-2.64, 2.48, 30.98], [0.06, 6.32, 28.94], [-0.83, 1.21, 28.92], [1.83, 5.07, 26.66], [-2.68, 2.51, 26.66], [0.01, 6.36, 24.45], [-0.9, 1.25, 24.43], [1.8, 5.09, 22.15], [-2.72, 2.54, 22.21], [-0.0, 6.45, 19.87], [-0.91, 1.24, 20.06]], "relaxed_positions_A": [[-3.61, 5.1, 7.19], [-1.81, 7.65, 7.41], [-3.61, 7.65, 9.77], [-1.8, 5.1, 9.67], [-3.61, 5.11, 12.31], [-1.8, 7.66, 12.31], [-3.6, 7.7, 14.92], [-1.87, 5.12, 14.79], [-3.62, 5.11, 17.56], [-1.82, 7.66, 17.68], [-3.61, 10.21, 7.19], [-5.42, 7.65, 7.41], [-0.0, 2.55, 9.77], [-5.41, 5.1, 9.67], [0.0, 0.0, 12.31], [1.8, 2.55, 12.31], [-0.0, 2.55, 14.71], [-5.35, 5.09, 14.79], [0.04, 0.42, 17.32], [-5.04, 7.87, 17.52], [0.0, 5.1, 7.19], [-1.81, 2.55, 7.41], [-0.0, 7.65, 9.77], [1.81, 5.1, 9.67], [0.0, 5.11, 12.31], [-1.8, 2.55, 12.31], [-0.02, 7.62, 14.92], [1.8, 5.11, 14.86], [-0.06, 4.69, 17.32], [-2.19, 2.34, 17.52], [-3.14, 4.78, 31.34], [-4.04, 7.32, 31.11], [-4.95, 6.05, 29.07], [-2.24, 6.04, 29.05], [-3.18, 4.8, 26.8], [-4.08, 7.35, 26.8], [-5.4, 6.35, 24.59], [-2.7, 6.38, 24.38], [-3.63, 5.11, 22.29], [-4.53, 7.67, 22.22], [-5.46, 6.38, 19.95], [-2.72, 6.35, 20.15], [0.47, 2.23, 31.34], [-0.43, 4.77, 31.11], [-1.34, 3.5, 29.07], [1.37, 3.49, 29.05], [0.43, 2.24, 26.8], [-0.47, 4.8, 26.8], [-1.76, 3.79, 24.58], [0.91, 3.82, 24.35], [-0.02, 2.56, 22.21], [-0.91, 5.12, 22.24], [-1.79, 3.84, 19.95], [0.86, 3.88, 20.1], [-1.34, 7.33, 31.34], [-5.85, 4.77, 31.11], [-3.14, 8.6, 29.07], [-4.04, 3.49, 29.05], [-1.37, 7.35, 26.8], [-5.89, 4.8, 26.8], [-3.59, 8.91, 24.59], [-4.5, 3.81, 24.38], [-1.82, 7.66, 22.26], [-6.35, 5.11, 22.24], [-3.62, 8.85, 19.89], [-4.53, 3.87, 20.15], [2.27, 4.78, 31.34], [-2.24, 2.21, 31.11], [0.47, 6.05, 29.07], [-0.43, 0.94, 29.05], [2.24, 4.8, 26.8], [-2.28, 2.24, 26.8], [0.05, 6.35, 24.58], [-0.9, 1.27, 24.34], [1.79, 5.11, 22.22], [-2.73, 2.56, 22.22], [-0.03, 6.48, 19.89], [-0.89, 1.23, 20.09]], "largest_force_eV_per_A": 0.075}, "run_times": ["structure search with the learned potential PET-MAD and D3 (78 atoms): 96 s on 16 vCPUs (AMD EPYC).", "r²SCAN+rVV10 relaxation of a slab in our DFT code, 3 runs (30 to 78 atoms): 55 to 427 s each on 16 vCPUs (AMD EPYC).", "r²SCAN+rVV10 single point of a slab in our DFT code, 3 runs (30 to 78 atoms): 24 to 174 s each on 16 vCPUs (AMD EPYC)."]}